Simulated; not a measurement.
{"material": "amorphous Si₀.₉Ta₀.₁O₁.₂₅N₀.₅₃ on 4H-SiC", "family": "amorphous insulators on GaN and silicon carbide", "design": {"channel": "4H-SiC", "host": "Si", "guest": "Ta", "share": 0.1, "nitrogen": 0.3}, "what": "one cell of amorphous Si₀.₉Ta₀.₁O₁.₂₅N₀.₅₃", "formula": "Ta4N22O51Si37", "method": "Quenched from the melt with the learned potential PET-MAD, which also gave the vibrations, and relaxed with its cell in r²SCAN (our DFT code). The gap with vibrations is from one snapshot, so its difference from the gap at rest is noisy. A gap is at Γ. It passes over one filled level for every 20 anions, and up to as many empty ones that are spread over fewer than ten atoms. The optical permittivity is from r²SCAN in VASP.", "check_against_measurements": {"summary": "Barriers for holes were compared with 18 photoemission values from three groups, mostly of simple oxides on GaN. A change of insulator within one group's values was 0.63 eV off, against 1.03 eV for predicting no change, but among the metal oxides alone it was hardly better than predicting no change. Barriers for electrons failed the same check (1.6 eV off, no better than no change), and oxynitrides, the interface's own dipole and the other properties are unchecked.", "properties": {"barrier for holes": {"bar": "missed, with an error in a change of 0.63 eV, where 0.5 was allowed and predicting no change gives 1.03", "least_change_taken_as_resolved": "0.65 eV"}}, "failed": {"barrier for electrons": "an error in a change of 1.63 eV, against a bar of 0.50 and 1.60 for predicting no change"}}, "known_limit": "Against 12 measured cases on GaN and SiC, ten of this method's conduction edges were within about 0.8 eV, as often high as low. MgO's was about 3 eV too low, and that of an oxide of Al and Ti 1.5 eV too high. So a change in the barrier for electrons between insulators was no better than predicting none.", "caveats": ["By our own rule, a cell is partly crystallised if its cations' strongest Bragg peak is over half a perfect crystal's. Glassy ones have 0.15 to 0.4 of it, and some lie between.", "The hybrid's gaps of these glasses can miss those of real films by about 2 eV either way. Silica's is 9.9 eV against a measured 8.9 (Afanas'ev and Stesmans, 2000), and MgO's barriers on GaN are 2.3 eV for holes and 0.1 for electrons, against a measured 1.2 and 2.8 (Supardan and colleagues, 2019)."], "quench_ps": 13.8, "partly_crystallised": false, "density_g_cm3": 3.063, "optical_permittivity_zz": 2.773, "gap_ev": {"r2scan": 4.424, "hse06": 5.421, "dielectric_dependent_pbe0": 7.18, "dielectric_dependent_pbe0_with_vibrations": 6.916}, "cations": {"Si": {"anions_around": 4.0, "median_bond_angstrom": 1.642}, "Ta": {"anions_around": 5.25, "median_bond_angstrom": 2.021}}, "largest_force_left_ev_angstrom": 0.033, "structure_from_learned_potential": {"lattice_angstrom": [[11.648, 0.0, 0.0], [0.0, 11.648, 0.0], [0.0, 0.0, 11.648]], "sites_fractional": [["O", 0.7324, 0.2053, 0.345], ["Si", 0.1277, 0.7901, 0.1147], ["N", 0.4192, 0.1472, 0.9303], ["O", 0.5933, 0.4127, 0.6281], ["Si", 0.6913, 0.2986, 0.1555], ["O", 0.3619, 0.2304, 0.2455], ["Ta", 0.5743, 0.703, 0.4387], ["O", 0.8688, 0.5371, 0.3028], ["Si", 0.0933, 0.7455, 0.9122], ["O", 0.9674, 0.395, 0.9667], ["O", 0.0396, 0.7376, 0.2099], ["Si", 0.2894, 0.5028, 0.0371], ["O", 0.1774, 0.0046, 0.5004], ["Si", 0.2928, 0.9505, 0.5567], ["O", 0.8344, 0.8037, 0.2501], ["O", 0.2821, 0.8883, 0.6816], ["Si", 0.9193, 0.8544, 0.9457], ["Si", 0.1317, 0.2073, 0.7526], ["N", 0.5146, 0.5192, 0.7918], ["Si", 0.9751, 0.5529, 0.3947], ["N", 0.9734, 0.165, 0.9887], ["N", 0.1697, 0.1074, 0.8598], ["O", 0.3252, 0.8442, 0.4695], ["O", 0.6541, 0.5974, 0.3473], ["O", 0.3112, 0.4341, 0.3408], ["Si", 0.5312, 0.0457, 0.6032], ["O", 0.1693, 0.7388, 0.8003], ["N", 0.7905, 0.0333, 0.6677], ["Si", 0.8929, 0.5998, 0.7616], ["N", 0.5806, 0.2974, 0.8412], ["O", 0.6955, 0.415, 0.2273], ["Si", 0.5516, 0.1606, 0.8587], ["O", 0.9575, 0.7415, 0.861], ["N", 0.6838, 0.0918, 0.9112], ["O", 0.3128, 0.9343, 0.9604], ["N", 0.0845, 0.4836, 0.3241], ["N", 0.8136, 0.488, 0.6953], ["Si", 0.3062, 0.7058, 0.4755], ["Si", 0.9336, 0.7619, 0.5518], ["O", 0.0403, 0.3201, 0.1586], ["O", 0.3484, 0.2589, 0.4684], ["Si", 0.2795, 0.7549, 0.7204], ["Si", 0.8498, 0.415, 0.5746], ["O", 0.0075, 0.5415, 0.8175], ["Si", 0.8218, 0.2787, 0.4258], ["Si", 0.7678, 0.8562, 0.1396], ["Ta", 0.8158, 0.0959, 0.0126], ["N", 0.9668, 0.6979, 0.4237], ["O", 0.4302, 0.6411, 0.4655], ["O", 0.6946, 0.8699, 0.8088], ["N", 0.8119, 0.2559, 0.0934], ["Si", 0.0703, 0.4358, 0.883], ["O", 0.3544, 0.3778, 0.0525], ["O", 0.763, 0.6498, 0.8173], ["Si", 0.9619, 0.7928, 0.3091], ["Si", 0.7436, 0.9433, 0.5583], ["O", 0.6319, 0.859, 0.1518], ["O", 0.9605, 0.4822, 0.5164], ["N", 0.7937, 0.7988, 0.005], ["Si", 0.2967, 0.2952, 0.3474], ["Si", 0.2925, 0.0719, 0.936], ["N", 0.8585, 0.263, 0.5701], ["Si", 0.9008, 0.1326, 0.6319], ["Si", 0.3117, 0.948, 0.1055], ["N", 0.5636, 0.0653, 0.742], ["O", 0.1835, 0.4741, 0.9517], ["O", 0.8136, 0.9899, 0.1339], ["O", 0.4377, 0.9576, 0.1631], ["O", 0.3928, 0.7166, 0.7898], ["O", 0.5761, 0.705, 0.9207], ["Ta", 0.6506, 0.5463, 0.6939], ["N", 0.2311, 0.8602, 0.1756], ["Si", 0.045, 0.9678, 0.4853], ["Si", 0.0163, 0.0848, 0.8759], ["N", 0.0531, 0.8596, 0.0034], ["O", 0.2323, 0.6498, 0.373], ["O", 0.024, 0.8642, 0.5774], ["O", 0.1517, 0.6799, 0.0203], ["O", 0.3829, 0.5888, 0.9791], ["Si", 0.5131, 0.3685, 0.7428], ["N", 0.569, 0.2456, 0.1172], ["Si", 0.5442, 0.9201, 0.2423], ["Si", 0.4639, 0.6299, 0.874], ["O", 0.2099, 0.2037, 0.6398], ["Si", 0.2214, 0.5317, 0.2983], ["N", 0.3868, 0.0621, 0.5802], ["Si", 0.6957, 0.0107, 0.7854], ["O", 0.936, 0.2913, 0.3483], ["O", 0.5875, 0.1327, 0.5051], ["N", 0.9959, 0.1486, 0.7419], ["O", 0.5897, 0.0458, 0.2857], ["Si", 0.9521, 0.2906, 0.0564], ["O", 0.2595, 0.6782, 0.6042], ["O", 0.1604, 0.2649, 0.3412], ["Si", 0.7424, 0.491, 0.3345], ["O", 0.2793, 0.0947, 0.0822], ["O", 0.8054, 0.8201, 0.5439], ["O", 0.7565, 0.004, 0.4337], ["N", 0.5433, 0.8291, 0.3542], ["Ta", 0.4131, 0.2322, 0.088], ["O", 0.4092, 0.2939, 0.6796], ["N", 0.7581, 0.4093, 0.4536], ["Si", 0.7014, 0.759, 0.8938], ["O", 0.9359, 0.6753, 0.6553], ["O", 0.6332, 0.671, 0.5951], ["Si", 0.6597, 0.0948, 0.3921], ["O", 0.2518, 0.5472, 0.1636], ["O", 0.9648, 0.075, 0.5195], ["N", 0.9027, 0.9887, 0.8936], ["Si", 0.0541, 0.3399, 0.2947], ["O", 0.6032, 0.9237, 0.5767], ["O", 0.1165, 0.3397, 0.7939], ["Si", 0.3412, 0.2063, 0.594], ["O", 0.0056, 0.9163, 0.3606]]}, "structure_after_r2scan": {"lattice_angstrom": [[11.607, 0.004, -0.17], [0.004, 11.583, -0.265], [-0.17, -0.265, 11.651]], "sites_fractional": [["O", 0.7313, 0.2023, 0.3471], ["Si", 0.127, 0.7885, 0.1131], ["N", 0.4179, 0.1374, 0.9284], ["O", 0.5974, 0.3951, 0.6387], ["Si", 0.6877, 0.3087, 0.1511], ["O", 0.3721, 0.2262, 0.2482], ["Ta", 0.5893, 0.731, 0.4508], ["O", 0.8697, 0.5258, 0.3017], ["Si", 0.091, 0.7434, 0.9074], ["O", 0.9686, 0.4082, 0.9671], ["O", 0.0439, 0.7299, 0.2057], ["Si", 0.2969, 0.4997, 0.0406], ["O", 0.1698, 0.9982, 0.5186], ["Si", 0.2914, 0.9506, 0.5667], ["O", 0.8392, 0.8055, 0.2438], ["O", 0.2909, 0.891, 0.6911], ["Si", 0.9169, 0.8588, 0.9425], ["Si", 0.1274, 0.2066, 0.7512], ["N", 0.5191, 0.5153, 0.7991], ["Si", 0.9778, 0.5482, 0.395], ["N", 0.9661, 0.1753, 0.9822], ["N", 0.1645, 0.1103, 0.8594], ["O", 0.3281, 0.8482, 0.4751], ["O", 0.6677, 0.6127, 0.3668], ["O", 0.3157, 0.4305, 0.3403], ["Si", 0.5286, 0.0435, 0.5993], ["O", 0.1631, 0.7473, 0.7943], ["N", 0.7887, 0.0299, 0.6612], ["Si", 0.8959, 0.6104, 0.766], ["N", 0.5779, 0.2912, 0.8517], ["O", 0.6799, 0.422, 0.2329], ["Si", 0.5493, 0.1531, 0.8594], ["O", 0.952, 0.7427, 0.8526], ["N", 0.6836, 0.0864, 0.9112], ["O", 0.2982, 0.9296, 0.9551], ["N", 0.0898, 0.4811, 0.3277], ["N", 0.8244, 0.487, 0.7015], ["Si", 0.3186, 0.7085, 0.4797], ["Si", 0.9214, 0.7583, 0.5459], ["O", 0.0418, 0.3232, 0.1564], ["O", 0.3457, 0.2593, 0.4726], ["Si", 0.2797, 0.7567, 0.7249], ["Si", 0.8572, 0.4181, 0.5766], ["O", 0.0172, 0.5532, 0.8209], ["Si", 0.8246, 0.28, 0.4234], ["Si", 0.7724, 0.8646, 0.1379], ["Ta", 0.8123, 0.1051, 0.0167], ["N", 0.9669, 0.6956, 0.4198], ["O", 0.4489, 0.6587, 0.4783], ["O", 0.696, 0.8647, 0.8015], ["N", 0.8112, 0.2718, 0.0909], ["Si", 0.0716, 0.4414, 0.8831], ["O", 0.3624, 0.3744, 0.0587], ["O", 0.7617, 0.6473, 0.8234], ["Si", 0.966, 0.7864, 0.3049], ["Si", 0.7394, 0.9414, 0.5489], ["O", 0.6368, 0.8673, 0.1478], ["O", 0.9662, 0.4838, 0.5174], ["N", 0.7944, 0.806, 0.0021], ["Si", 0.301, 0.2917, 0.3475], ["Si", 0.2879, 0.0684, 0.933], ["N", 0.8603, 0.2648, 0.5677], ["Si", 0.8965, 0.1337, 0.6259], ["Si", 0.3054, 0.9473, 0.1002], ["N", 0.5668, 0.0579, 0.7381], ["O", 0.1915, 0.4671, 0.9514], ["O", 0.8202, 0.9988, 0.1348], ["O", 0.4375, 0.9523, 0.1469], ["O", 0.3865, 0.7106, 0.8001], ["O", 0.5751, 0.711, 0.9244], ["Ta", 0.656, 0.5355, 0.6982], ["N", 0.2284, 0.8657, 0.1762], ["Si", 0.0384, 0.965, 0.4885], ["Si", 0.0099, 0.0889, 0.8719], ["N", 0.0492, 0.8563, 0.0038], ["O", 0.245, 0.6492, 0.3743], ["O", 0.0011, 0.8695, 0.5792], ["O", 0.1549, 0.6797, 0.0128], ["O", 0.3899, 0.5852, 0.9862], ["Si", 0.5155, 0.3655, 0.753], ["N", 0.5756, 0.2316, 0.1155], ["Si", 0.5401, 0.9184, 0.234], ["Si", 0.465, 0.627, 0.8795], ["O", 0.2063, 0.2043, 0.6409], ["Si", 0.2261, 0.5291, 0.2995], ["N", 0.3841, 0.0648, 0.5818], ["Si", 0.7011, 0.006, 0.7831], ["O", 0.9383, 0.2891, 0.346], ["O", 0.5876, 0.1288, 0.5076], ["N", 0.9924, 0.1452, 0.7373], ["O", 0.5766, 0.0469, 0.2871], ["Si", 0.9505, 0.3036, 0.0518], ["O", 0.2646, 0.6815, 0.6033], ["O", 0.1645, 0.2593, 0.3338], ["Si", 0.7409, 0.4968, 0.3416], ["O", 0.2786, 0.0954, 0.0798], ["O", 0.7872, 0.8097, 0.5242], ["O", 0.7506, 0.9993, 0.4266], ["N", 0.5401, 0.8242, 0.3391], ["Ta", 0.4165, 0.2266, 0.0899], ["O", 0.4045, 0.2969, 0.6883], ["N", 0.7611, 0.4122, 0.4554], ["Si", 0.6992, 0.7609, 0.8925], ["O", 0.9207, 0.6778, 0.6503], ["O", 0.6376, 0.6568, 0.6073], ["Si", 0.6558, 0.0957, 0.3907], ["O", 0.2535, 0.5459, 0.1654], ["O", 0.9582, 0.0758, 0.5119], ["N", 0.8989, 0.9912, 0.8909], ["Si", 0.0564, 0.3367, 0.2941], ["O", 0.5976, 0.914, 0.5629], ["O", 0.1059, 0.3412, 0.7896], ["Si", 0.3375, 0.2091, 0.5972], ["O", 0.0123, 0.9103, 0.36]]}, "run_times": ["r²SCAN and HSE06 on the channel's crystal in our DFT code (8 atoms): 8 s on 16 vCPUs (Intel Xeon).", "melt, quench and vibrations of the glass with PET-MAD, 6 runs (114 atoms): 1,003 to 2,229 s each on 4 vCPUs (AMD EPYC, Intel Xeon).", "r²SCAN relaxation of the glass in our DFT code, 6 runs (114 atoms): 125 to 352 s each on 16 vCPUs (AMD EPYC).", "levels of the glass in our DFT code, once with HSE06 and twice with dielectric-dependent PBE0, 6 runs (114 atoms): 180 to 346 s each on 16 vCPUs (AMD EPYC, Intel Xeon).", "melt and quench of the insulator on the channel with PET-MAD, 10 runs (290 atoms): 556 to 3,292 s each on 16 vCPUs (AMD EPYC, Intel Xeon).", "r²SCAN relaxation of the stack in our DFT code, 10 runs (386 atoms): 149 to 502 s each on 16 vCPUs (AMD EPYC, Intel Xeon)."]}